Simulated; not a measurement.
{"formula": "ThRu4B4", "space_group": "I4_1/acd", "property": "optical response and colour of a metal", "method": {"name": "r²SCAN", "program": "dft", "known_error": "In our tests on 21 metals, its reflectance near 633 nm missed the measured one by 4 percentage points in the median, but by 19 to 28 in copper, TiN and AuAl₂, and in an earlier test by 38 in VN."}, "notes": ["The spectrum is that of independent particles, without local fields or spin–orbit coupling. The free electrons' damping isn't calculated, but taken as 0.1 eV. The transitions between bands are smeared by 0.1 eV, and their lifetimes, which would smooth peaks and dips, are left out.", "A reflectance is a flat surface's at normal incidence, and the colour is that of its mirror reflection in daylight. They and ε are means over polarisations. The film is free-standing and has that mean ε, and the sunlight is AM1.5G. The sphere is far smaller than the wavelength, and a value for a range is a mean over photon energy.", "The lowest plasmon is taken as the first energy at which ε₁ rises through zero with an ε₂ under 2, or under 5 if that zero is sharp. The strongest peak of energy loss can lie far higher. Over 8 eV ε₁ often grazes zero, so the plasmon can be many eV wide, and another zero could have counted. Its energy hasn't been tested against measurement."], "structure": {"origin_choice": 2, "cell": {"a": 7.534, "c": 15.165}, "sites": [["Th", "8b", 0, 0.25, 0.125], ["Ru", "32g", 0.1142, 0.1045, 0.4362], ["B", "32g", 0.1467, 0.0837, 0.2928]], "relaxed_in": "r²SCAN", "starting_structure": "a calculated one from the Materials Project"}, "values": {"unscreened_plasma_energy_of_free_electrons_eV": 1.46, "least_unscreened_plasma_energy_over_polarisations_eV": 1.29, "polarisation_of_plasmon_and_onset": "along c", "lowest_plasmon_eV": 17.99, "interband_onset_eV": null, "reflectance_percent": {"450 nm": 50, "550 nm": 55, "633 nm": 57, "650 nm": 58}, "permittivity_at_633_nm": {"ε1": 8.9, "ε2": 32}, "interband_ε2": {"0.5 eV": 15, "0.75 eV": 22, "1 eV": 32, "1.25 eV": 34, "1.5 eV": 35, "2 eV": 31, "3 eV": 18, "5 eV": 11}, "colour_CIELAB": {"L*": 79, "a*": 0, "b*": 5, "C*": 5}, "sunlight_absorbed_by_an_opaque_piece_percent": 44, "daylight_through_a_10_nm_film_percent": 16, "width_of_hyperbolic_range_eV": 0.0, "absorption_of_a_small_sphere_in_water_um2_per_um3": {"400 to 700 nm": 10, "700 to 1350 nm": 2.5}, "mean_interband_ε2_from_800_to_2500_nm": 28}, "ground_state": {"method": "r²SCAN", "program": "dft", "energy_above_hull_meV_per_atom": 0, "magnetic_order": "none"}, "notes_on_the_results": {"notes": ["The free electrons' plasma energy is 1.46 eV (1.3 across c and 1.8 along c). The plasmon is given for light polarised along c, where the crystal conducts best. That polarisation's ε₁ first rises through zero at 0.22 eV, but with an ε₂ of 38 that is too damped to count as a plasmon. The lowest zero that is sharp, or has little loss, is the plasmon at 17.99 eV.", "Up to 8 eV, the mean ε₂ of the transitions between bands has a local peak of 35 at 1.6 eV. For light polarised along c, the ε₂ of the transitions between bands is already over 1 at 0.3 eV, the lowest energy that is looked at, so no onset is given. A clear window, in which it stays under 1 just above the plasmon, is looked for only where the plasmon lies under 5 eV.", "The absorption of a small sphere of it in water has no strong, clear peak between 0.5 and 5 eV, but rises to 43 μm² per μm³ by 5 eV. The sphere's plasmon needs ε₁ near −3.5 and a small ε₂.", "From 5.38 eV to 6.70 eV, ε₁ is negative for one polarisation and positive for another, and that is the widest of several such stretches. But to count as hyperbolic it has to be larger in size than ε₂ in both, and no such range is 0.05 eV wide. Within that stretch it comes nearest at 5.96 eV, where ε is −1.6 + 9.7i across c and 2.1 + 8.8i along c."]}, "run_times": {"this_property": ["r²SCAN single point with independent-particle optics (36 atoms, 147 k-points, 443 bands, k·p interpolation between the k-points): 2.0 min on 16 vCPUs (AMD EPYC)."]}}